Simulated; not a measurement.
{"formula": "Au2Te3Se", "space_group": "P-1", "property": "orbital make-up of the electronic states", "method": {"name": "r²SCAN+rVV10, with Löwdin's projections of the states", "program": "our DFT code", "known_error": "In our tests on 61 crystals, our DFT code and VASP agreed within 0.05 eV on a centre and 1 point on a share nine times in ten, but another choice of orbitals often changes a share by 10 to 60% of itself, and typically moves a centre by 0.1 eV, or by 0.3 for an early metal's d and 0.7 for a metal's p."}, "notes": ["Our DFT code projects the states on free atoms' orbitals, made orthogonal by Löwdin's method, and our own script averages over energy, so counts and shares are approximate.", "A shell's centre is the mean energy of the middle 80% of its filled states, over all its element's atoms, and its marks are the means around their 10% and 90% points. Its count includes its share of the bonds, so a formally empty shell has one too.", "Energies are from the Fermi level, and states are counted down to −12 eV, or −17 for Te 5s, Te 5p and Se 4p. A shell may have gaps between its marks, so its centre is a mean and needn't be a level. Weight in a distant band can pull a mark far out, and the centre too.", "Densities of states are of both spins, and are converged to about 5%, except beside narrow peaks and in dips. Those at the Fermi level are averaged over about 0.1 eV, so beside a steep edge they take in its tail.", "The rest of the states lies in shells that aren't named, such as most elements' outer s, or in no orbital, as between the atoms. Most metals' empty p shells aren't projected on, so their neighbours' counts and shares take in part of that weight.", "These states are calculated without spin–orbit coupling, which would split Au 5d, Se 4p and Te 5p."], "structure": {"cell": {"a": 6.602, "b": 6.637, "c": 8.369, "alpha": 68.47, "beta": 71.12, "gamma": 65.65}, "sites": [["Au", "2i", 0.2437, 0.2545, 0.3756], ["Au", "2i", 0.2546, 0.2509, 0.8706], ["Te", "2i", 0.06, 0.7242, 0.2925], ["Te", "2i", 0.3969, 0.7837, 0.4818], ["Te", "2i", 0.4458, 0.7853, 0.95], ["Se", "2i", 0.0982, 0.6966, 0.7776]], "relaxed_in": "r²SCAN+rVV10", "starting_structure": "a calculated one from the Alexandria database"}, "values": {"filled_shells": {"Au 5d": {"electrons_per_atom": 9.5, "centre_eV": -4.97, "lower_mark_eV": -6.2, "upper_mark_eV": -3.3}, "Te 5s": {"electrons_per_atom": 1.9, "centre_eV": -11.75, "lower_mark_eV": -13.3, "upper_mark_eV": -6.3}, "Te 5p": {"electrons_per_atom": 4.1, "centre_eV": -3.65, "lower_mark_eV": -6.6, "upper_mark_eV": -0.8}, "Se 4p": {"electrons_per_atom": 4.4, "centre_eV": -3.75, "lower_mark_eV": -6.6, "upper_mark_eV": -1.1}}, "states_at_the_fermi_level_per_eV_per_atom": 0.44, "mean_states_per_eV_per_atom_in_ranges_from_the_fermi_level": {"−1.5 to 0 eV": 0.41, "−0.3 to 0 eV": 0.41, "0 to 0.3 eV": 0.47, "0 to 1.5 eV": 0.53}, "shares_at_the_fermi_level_percent": {"Te 5p": 60, "Se 4p": 15, "Au 5d": 14, "Te 5s": 3, "the rest": 8}, "states_at_the_fermi_level_per_eV_per_atom_of_its_element": {"Au 5d": 0.19, "Te 5s": 0.023, "Te 5p": 0.53, "Se 4p": 0.41}}, "ground_state": {"method": "r²SCAN+rVV10", "program": "our DFT code", "energy_above_hull_meV_per_atom": 53, "magnetic_order": "none"}, "notes_on_the_results": {"notes": ["Within 1.5 eV of the Fermi level the density of states, per eV and atom and averaged over about 0.1 eV, is highest (0.60) at +1.20 eV. Within 1.5 eV of the Fermi level it is lowest (0.37) at −1.00 eV."]}, "run_times": {"this_property": ["Our DFT code, r²SCAN+rVV10 single point with density of states (12 atoms, 180 k-points, 1,089-point k-mesh for the density of states): 2.1 min on 16 vCPUs (Intel Xeon)."]}}